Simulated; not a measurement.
{"fragment": "SiHF", "formula": "SiHF", "face": "HfSi(210)", "about": "Part of a network of reactions for the thermal atomic layer deposition of HfSi on itself. The slab was cut from the crystal at rev-vdW-DF2's lattice (a = 6.878, b = 3.778, c = 5.234 Å), and is 6.0 Å thick, with its lowest 42% of atoms held and Si outermost. In rev-vdW-DF2 it had the lowest surface energy of 39 endings of 9 low-index faces that aren't polar, each in its smallest cell, at chemical potentials midway between those of the film's equilibria with its two neighbouring solids. In rev-vdW-DF2's tests of this slab with Cl, CO and an adatom, a finer k-mesh than the energies' moved an energy of adsorption by up to 0.004 eV (0.2%), a wider cell (where the site was the same) by 0.009 eV (0.5%), and more held layers by 0.07 eV (4.1%), where the percentages are of those energies' mean size.", "method": "Plane-wave PAW DFT. rev-vdW-DF2 made the structures and vibrations, from starts that learned potentials proposed, and r²SCAN+rVV10, optB88-vdW and RPBE are single points on those structures. optB88-vdW is close kin to rev-vdW-DF2, so their agreement shows little, and RPBE has no dispersion, so it binds large fragments too weakly. A star marks what is adsorbed. Each fragment is alone in its cell on a clean face, where a film that grows is crowded and rough. Energies are electronic, with no zero-point energy unless they say so. The slab is Hf24Si24, with its lowest 20 atoms held, in a cell of 1.07 nm² by 22.5 Å, with a dipole correction. Its k-mesh is 2×2 shifted for structures and 3×3 for energies, which are extrapolated from a Gaussian smearing of 0.2 eV. Each energy had a search for lower electronic states. rev-vdW-DF2's also tested for a magnet, and the other methods have spin only where it found one. Free molecules and solids were relaxed in rev-vdW-DF2 too, in cells and meshes of their own, and each method has one cutoff for them and the slab. Atoms count as bonded within 1.22 times the sum of their covalent radii plus 0.1 Å, and hollows of different stacking aren't told apart. Wavenumbers are with the slab held still, so by the reduced mass the stretch of a bond to one of its atoms is too low, by up to about half where that atom is much the lighter.", "search": "The learned potential PET-MAD relaxed 40 starts, which were made by docking it at random sites. It then tried 16 changes to the lowest. Another learned potential relaxed 96 more starts. DFT relaxed 5 of the proposed structures.", "known_errors": ["Against 9 binding energies of H, O and small molecules on Ru, Rh and Ir, derived from measurements, the mean absolute error was 0.33 eV (29% of the mean size) in rev-vdW-DF2, 0.49 (43%) in r²SCAN+rVV10, 0.33 (29%) in optB88-vdW and 0.29 (25%) in RPBE. In rev-vdW-DF2, all of them were too strong. RPBE's error is mostly that of NH₃ and two alkanes, which it binds too weakly or not at all. In rev-vdW-DF2, 7 differences between them of over 0.2 eV (0.61 on average) were 25% off, and 100% had the right sign. So rev-vdW-DF2 missed our pass mark (0.2 eV and 25%, with differences under 50% off and 85% right in sign). Trends between faces are barely tested. No measured case had a halogen, a precursor or a large ligand, or was on Mo or a compound.", "A random 75 early fragments were searched again, about three times as hard and from another seed. In rev-vdW-DF2 that found a state over 0.1 eV lower (3% of a mean formation energy) in 6 of them, by at most 0.8 eV. The larger ones among them had had about 50 to 65 starts on PET-MAD, where later ones have 112."], "formation_energy_eV": {"reaction": "HF(g) + SiH4(g) → SiHF* + 2 H2(g)", "rev-vdW-DF2": -1.77, "r²SCAN+rVV10": -1.81, "optB88-vdW": -1.78, "RPBE": -1.14, "range": "0.67 eV, 41% of their mean size (0.04 eV without RPBE)", "signs": "agree"}, "in_rev-vdW-DF2": {"bonded": "F to 1 Hf; Si to 2 Hf and 1 Si", "bonds_to_the_slab_Å": {"F1–Hf(s)": [2.22], "Si2–Si(s)": [2.46], "Si2–Hf(s)": [2.61, 3.0]}, "own_bonds_Å": {"F1–Si2": 1.8, "Si2–H3": 1.5}, "bader_charge_e": -0.5, "bader_charges_e": {"F1": -0.85, "Si2": 0.97, "H3": -0.62}, "work_function_eV": {"clean": 4.4, "with_it": 4.45}, "d_band_centre_of_the_bonded_atoms_when_clean_eV": 1.42, "largest_move_of_a_slab_atom_Å": 0.18, "wavenumbers_cm-1": "124 145 216 248 287 426 472 743 2085", "poses_and_their_eV_above_it_on_the_structures_mesh": [["Si to 2 Hf and 1 Si; H to 1 Hf", -0.01], ["F to 1 Hf; Si to 2 Hf and 1 Si", 0.0], ["F to 1 Hf; Si to 2 Hf and 1 Si", 0.02], ["F to 1 Hf; Si to 2 Hf and 2 Si", 0.2]], "structure_Å": "F1 0.00 0.00 1.80; Si2 1.01 1.46 1.50; H3 1.75 1.41 2.81; Hf(s) 0.00 -0.72 -0.29; Hf(s) 0.64 2.55 -0.85; Si(s) 2.55 0.30 -0.03"}, "run_times": ["a search for a fragment's poses with the learned potential PET-MAD (51 atoms): 97 s on 16 vCPUs (AMD EPYC).", "relaxations with a learned potential, and not DFT (51 atoms): 13 s on one shared H100.", "rev-vdW-DF2 relaxation of a slab, 6 runs (48 to 51 atoms): 42 to 158 s each on 16 vCPUs (AMD EPYC, Intel Xeon).", "rev-vdW-DF2 single point on a slab, with a search for lower electronic states, 4 runs (48 to 51 atoms): 25 to 272 s each on 16 vCPUs (Intel Xeon).", "r²SCAN+rVV10 single point on a slab, with a search for lower electronic states, 2 runs (48 to 51 atoms): 86 to 90 s each on 16 vCPUs (AMD EPYC).", "optB88-vdW single point on a slab, with a search for lower electronic states, 2 runs (48 to 51 atoms): 32 to 50 s each on 16 vCPUs (AMD EPYC).", "RPBE single point on a slab, with a search for lower electronic states, 2 runs (48 to 51 atoms): 24 to 37 s each on 16 vCPUs (AMD EPYC).", "rev-vdW-DF2 force constants of an adsorbate by finite differences in the DFT code (51 atoms): 344 s on 16 vCPUs (Intel Xeon)."]}